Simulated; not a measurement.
{"formula": "SnPO3F", "space_group": "P2_1/c", "property": "point defect", "of": {"defect": "In on Sn's site"}, "method": {"name": "HSE06 supercell at one k-point, with the atoms held where r²SCAN+rVV10 left them after a search in PBEsol, and corrected for its size", "program": "VASP 6.6.1, with our DFT code for the band gap and the permittivities, and pydefect 0.10.1 for the correction", "known_error": "Twenty donors' levels were 0.13 eV from measured ones on average, but the eight deeper than 0.1 eV were 0.3 off and the worst 1.2."}, "notes": ["Charges from +1 to −1 were calculated, in a supercell of 96 atoms whose images lie 10.3 Å apart. There, at one mean-value k-point, away from Γ, VASP relaxed ten defect structures with PBEsol, and then, with r²SCAN+rVV10, the best at each charge that the defect held. A relaxation stops, often at its first step in the second functional, once it is predicted to gain under 4 meV more in the first or 8 meV in the second, and that gain is counted. One that runs out of steps may have up to 50 meV left. The size correction (after Kumagai and Oba) uses a static permittivity of 7.8 to 8.9 by axis.", "Only the nearest neighbours are listed, so longer bonds may be left out.", "The remaining notes are on the crystal's structure and ground state.", "The gap in r²SCAN+rVV10 is typically 20 to 30% too narrow, by our tests."], "caution": "Some of these results are doubtful; see the notes after them.", "structure": {"cell": {"a": 4.623, "b": 12.443, "c": 6.099, "beta": 98.1}, "sites": [["Sn", "4e", 0.0289, 0.1249, 0.2655], ["P", "4e", 0.4029, 0.6483, 0.8419], ["O", "4e", 0.2132, 0.7302, 0.7071], ["O", "4e", 0.2401, 0.5752, 0.9829], ["O", "4e", 0.3138, 0.1948, 0.5387], ["F", "4e", 0.4998, 0.5718, 0.6614]], "relaxed_in": "r²SCAN+rVV10", "starting_structure": "a calculated one from the Materials Project"}, "values": {"host_band_gap_eV": 4.45, "stable_charges": [1, 0, -1], "transition_levels": [{"charges": "+1/0", "above_valence_band_eV": 1.6, "below_conduction_band_eV": 2.85}, {"charges": "0/-1", "above_valence_band_eV": 1.92, "below_conduction_band_eV": 2.53}]}, "ground_state": {"method": "r²SCAN+rVV10", "program": "our DFT code", "energy_above_hull_meV_per_atom": 0, "magnetic_order": "none"}, "notes_on_the_results": {"notes": ["VASP then ran HSE06 on three of the defect's structures and on the perfect cell, with the atoms held. Those are the states that were stable in r²SCAN or might become so, and the hybrid hasn't tested any other charge. The valence-band top is the perfect cell's highest level, moved by r²SCAN's step from its k-point to the true top, and the gap of 4.5 eV is HSE06's by our DFT code. These values leave out spin–orbit coupling, which narrows the ground state's gap by 0.02 eV.", "As the Fermi level rises through the gap, the defect's charge goes from +1 to 0, then −1. (+1/0) lies 1.60 eV above the valence-band top and 2.85 eV below the conduction-band bottom. (0/−1) lies 1.92 eV above the valence-band top and 2.53 eV below the conduction-band bottom.", "Counting from the valence-band top, the study from r²SCAN+rVV10's energies, in the same gap, has (+1/0) at 1.37 eV; (0/−1) at 1.90 eV.", "At a charge of −1, it has 3 O at 2.40 to 2.56 Å, where Sn had 3 O at 2.14 to 2.20 Å. At a charge of 0, with one unpaired electron and 71% of the atoms' spin on one In, it has 3 O at 2.13 to 2.19 Å, where Sn had 3 O at 2.14 to 2.20 Å. At a charge of +1, it has 6 O at 2.08 to 2.46 Å, where Sn had 3 O at 2.14 to 2.20 Å, and lies 0.4 Å off the site, and one O atom has moved 1.8 Å towards the defect's site.", "HSE06 often makes so wide a gap too narrow, by a few tenths of an eV or, in the widest, by over 2 eV, so levels may lie further from one edge or both than is given, and one just inside the true gap may be missed."]}, "run_times": {"this_property": ["Our DFT code, r²SCAN single point (24 atoms, 24 k-points): 14 s on 4 vCPUs (AMD EPYC).", "Our DFT code, r²SCAN single point (24 atoms, 112 k-points): 11 s on 16 vCPUs (AMD EPYC).", "Our DFT code, r²SCAN single point with band energies, 3 runs (24 atoms): from 7 s (24 k-points, bands at 24 k-points) to 13 s (56 k-points, bands at 4 k-points) on 16 vCPUs (AMD EPYC), summing to 33 s.", "Our DFT code, HSE06 single point with band energies (24 atoms, 18 k-points, bands at 1 k-point): 2.1 min on 16 vCPUs (AMD EPYC).", "Our DFT code, r²SCAN DFPT Γ-point phonons, permittivity and Born charges with their ground state (24 atoms, 24 k-points, further k-points of its own for the field's response): 65 s on 16 vCPUs (AMD EPYC).", "pydefect, finite-size charge corrections, 11 runs: 2 to 3 s each on 4 vCPUs (AMD EPYC), summing to 29 s.", "Its runs, timed or not, include those on the perfect crystal, and the semilocal search for the defect's structures."]}}